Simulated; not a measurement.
{"material": "amorphous Si₄₉Y₃₀Al₂₁ oxynitride with 18% N", "nominal_atomic_percent": {"Al": 8.07, "N": 11.08, "O": 50.47, "Si": 18.84, "Y": 11.53}, "how_its_cells_were_made": "The learned potential PET-MAD-S 1.6 cooled 6 melts of about 99 atoms (starting temperature 3600 to 4300 K) at 79 to 94 K/ps, with its pressure corrected to DFT's, to 45% of their starting temperature, and then to 300 K in a few ps. VASP, in r²SCAN+rVV10 without spin, then relaxed each glass's atoms and volume at 0 K. Springs kept the hot anions from pairing. So fast a quench leaves more disorder than a real glass has, and the composition may really crystallise or unmix.", "cell": "Number 3 of 6. One cell's values scatter about the glass's.", "atoms_in_the_cell": {"Al": 8, "N": 11, "O": 51, "Si": 18, "Y": 13}, "structure": {"method": "A learned potential's quench, last relaxed in r²SCAN+rVV10 by our DFT code.", "cubic_cell_side_angstrom": 10.845, "positions_angstrom": {"Al": [[8.41, 6.86, 1.94], [7.45, 6.75, 4.81], [2.96, 5.72, 10.0], [9.55, 0.78, 3.91], [6.88, 10.64, 9.78], [2.96, 3.65, 0.6], [6.74, 2.29, 8.22], [4.22, 2.99, 3.25]], "N": [[3.26, 10.56, 0.85], [1.62, 4.68, 10.67], [7.01, 3.79, 9.3], [5.95, 0.73, 0.11], [10.35, 8.59, 0.08], [0.63, 3.1, 8.43], [3.29, 2.0, 10.76], [7.37, 6.9, 8.36], [7.75, 5.79, 3.29], [9.62, 1.49, 6.56], [10.16, 2.84, 0.04]], "O": [[7.83, 6.59, 0.28], [4.11, 10.36, 6.47], [9.03, 9.95, 4.23], [6.31, 6.03, 5.95], [9.98, 6.19, 1.99], [1.24, 0.65, 9.81], [1.94, 8.86, 2.48], [3.81, 10.28, 3.62], [5.54, 4.12, 3.75], [3.16, 3.86, 2.26], [3.73, 6.73, 3.2], [7.67, 0.91, 8.67], [7.58, 8.93, 10.21], [1.58, 8.87, 9.11], [4.95, 2.7, 8.29], [6.94, 8.27, 4.11], [3.02, 6.84, 8.75], [0.77, 3.19, 5.66], [1.2, 6.28, 3.68], [0.38, 0.82, 4.48], [8.56, 0.07, 0.16], [4.91, 1.69, 2.24], [3.15, 5.33, 5.3], [5.58, 5.87, 1.69], [10.59, 3.44, 2.72], [8.96, 7.06, 5.68], [5.12, 5.31, 7.99], [2.82, 3.73, 7.3], [9.54, 1.15, 2.19], [6.93, 2.52, 6.48], [7.12, 3.71, 1.67], [6.68, 10.02, 6.33], [0.47, 9.1, 6.14], [9.92, 9.98, 8.59], [5.44, 7.38, 10.21], [0.6, 5.45, 6.85], [5.42, 9.97, 8.78], [4.27, 4.5, 10.28], [8.35, 8.73, 1.93], [6.82, 10.67, 3.06], [1.16, 1.45, 1.56], [10.35, 7.58, 8.21], [8.94, 4.12, 5.82], [4.19, 2.23, 4.85], [1.56, 0.88, 6.74], [3.17, 6.8, 0.61], [8.25, 1.93, 4.32], [4.6, 8.56, 1.68], [9.99, 5.07, 9.48], [2.63, 7.88, 5.3], [5.06, 7.96, 7.24]], "Si": [[5.37, 9.58, 7.17], [7.01, 7.38, 9.93], [3.37, 9.55, 2.24], [4.37, 6.93, 1.76], [5.99, 6.63, 7.44], [5.37, 4.12, 9.12], [8.45, 2.55, 5.83], [8.91, 9.36, 0.38], [10.8, 8.78, 9.29], [2.66, 6.54, 4.38], [0.29, 3.95, 9.89], [10.59, 2.29, 1.61], [4.49, 1.05, 0.75], [7.74, 9.41, 3.39], [2.04, 0.86, 0.34], [0.35, 1.62, 5.93], [6.48, 4.86, 2.66], [1.22, 3.96, 7.05]], "Y": [[5.42, 0.44, 4.76], [2.08, 10.05, 5.14], [0.98, 7.12, 1.54], [3.76, 8.66, 9.86], [1.57, 7.42, 7.21], [9.28, 9.18, 6.54], [10.21, 5.02, 4.02], [8.41, 4.44, 10.83], [2.73, 1.81, 8.37], [7.3, 1.48, 1.68], [9.96, 1.24, 8.98], [9.23, 5.74, 7.5], [4.7, 4.1, 5.99]]}}, "density": {"method": "The volume that VASP's r²SCAN+rVV10 gave after the learned potential's quench.", "known_error": "It was 4% from the measured density (root mean square) in 45 oxide glasses and dense films.", "g_per_cm3": 3.71}, "thermal_conductivity": {"method": "Calculated by the harmonic theory of Allen and Feldman, in r²SCAN+rVV10 without spin, by our plane-wave PAW DFT code. That relaxed the cell's atoms again at its volume, to 0.003 eV/Å, and found its force constants by perturbation theory, at 500 eV and Γ. They were interpolated to 4×4×4 wavevectors, with the long-ranged forces of the Born charges. A mode's diffusivity sums its couplings to the others by the heat flux, and we gave that sum's delta function a Gaussian's standard deviation of 1.4 meV, which is four spacings of the lower half of the modes. The modes have Bose–Einstein statistics, and the structure is frozen at every temperature. Anharmonicity, the long free paths of sound waves, any electrons' heat and a film's interfaces are left out.", "known_error": "It usually reads low, and it failed its check on films. For about 55 bulk oxide glasses at room temperature, it gave a median 0.8 of the measured value, and 0.65 to 1.1 for eight in ten. About a quarter of those were measured as diffusivities, which we multiplied by our own heat capacities. For 19 oxide and nitride films the median was 0.8 too, but that range was 0.5 to 1.6, and it predicted the changes between one laboratory's films no better than assuming none. In–Zn and In–Ga–Zn oxides read 0.45 to 0.75, and no oxide of Hf or Zr could be checked. Other temperatures are nearly unchecked, and the cold values can be much lower still, as Si₃N₄'s was at 100 K.", "at_300_k_w_per_m_k": 0.85, "along_x_y_and_z_at_300_k_w_per_m_k": [0.775, 0.885, 0.889], "by_temperature_w_per_m_k": {"100 K": 0.427, "150 K": 0.592, "200 K": 0.707, "250 K": 0.789, "300 K": 0.85, "400 K": 0.932, "500 K": 0.982, "600 K": 1.01}}, "dielectric_response": {"method": "Perturbation theory in r²SCAN+rVV10 by our DFT code, on a shifted 2×2×2 mesh, with the ions' part from the harmonic modes at Γ. One soft mode can dominate that part in a cell.", "known_error": "These weren't themselves checked against measurements. In 356 oxide cells both constants were a median 2% above those of a method in VASP, whose static constant erred by about 25% against measured oxides. That one was 1.6 to 1.8 times too high for five of nine films with much La or Zr, and only 0.4 to 0.6 of the four highest measured constants, those of Nb₂O₅, SrTa₂O₆, LaLuO₃ and a bismuth borate.", "electronic_dielectric_constant": 3.25, "static_dielectric_constant": 10.1, "mean_born_charges_e": {"Al": 2.67, "N": -2.27, "O": -1.99, "Si": 3.18, "Y": 3.69}}, "run_times": ["r²SCAN+rVV10 relaxation, perturbation theory with a field and Allen–Feldman sums in our DFT code (101 atoms): 374 s on 16 vCPUs (AMD EPYC)."]}